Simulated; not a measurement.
{"formula": "BaSiSe3", "space_group": "P2_1/c", "property": "electric field gradients and quadrupole couplings", "method": {"name": "r²SCAN+rVV10", "program": "dft", "known_error": "In our tests on 74 crystals, 83 quadrupole couplings of various elements lay typically 10% from the measured ones, and within 25% four times in five, though small ones can be far off."}, "notes": ["The gradients are for atoms at rest. Vzz is the tensor's principal value of largest size. A coupling is the size of eQVzz/h, for the isotope's tabulated quadrupole moment Q (Stone, IAEA, INDC(NDS)-0833, 2021). A site's number counts its element's sites in the structure's order.", "The remaining notes are on the crystal's structure and ground state.", "The gap in r²SCAN+rVV10 is typically 20 to 30% too narrow, by our tests."], "values": {"sites": {"Ba": {"Vzz_1e21_V_per_m2": -5.44, "asymmetry": 0.76, "Vzz_axis": "at 38° to its shortest bond (to Se)", "isotope": "137Ba", "quadrupole_coupling_size_MHz": 31.0, "highest_NQR_line_MHz": 17.0}, "Si": {"Vzz_1e21_V_per_m2": -3.08, "asymmetry": 0.77}, "Se1": {"Vzz_1e21_V_per_m2": 27.4, "asymmetry": 0.16}, "Se2": {"Vzz_1e21_V_per_m2": -28.6, "asymmetry": 0.31}, "Se3": {"Vzz_1e21_V_per_m2": 27.3, "asymmetry": 0.15}}}, "structure": {"cell": {"a": 6.209, "b": 9.032, "c": 12.507, "beta": 107.61}, "sites": [["Ba", "4e", 0.1424, 0.1787, 0.1912], ["Si", "4e", 0.1171, 0.6048, 0.0965], ["Se", "4e", 0.0112, 0.1652, 0.9124], ["Se", "4e", 0.2062, 0.5478, 0.9343], ["Se", "4e", 0.3542, 0.5309, 0.2581]], "relaxed_in": "r²SCAN+rVV10", "starting_structure": "a calculated one from the Alexandria database"}, "ground_state": {"method": "r²SCAN+rVV10", "program": "dft", "energy_above_hull_meV_per_atom": 88, "magnetic_order": "none"}, "notes_on_the_results": {"notes": ["The remaining notes are on the crystal's structure and ground state.", "Another structure of this formula, one from Alexandria in space group C2/m, lies 65 meV per atom below the crystal."]}, "run_times": {"this_property": ["r²SCAN+rVV10 single point with electric field gradients (20 atoms, 60 k-points): 23 s on 16 vCPUs (Intel Xeon)."]}}